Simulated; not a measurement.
{"material": "amorphous SiO₂/largely crystalline HfO₂ with an oxide layer of 50% Mg and 50% V, at 3.6×10¹⁴ cations/cm²", "family": "thinner and thicker dipole layers between amorphous silica and largely crystalline hafnia", "design": {"dopant": "V", "codopant": "Mg", "share": 50, "cations": 4}, "added_cations_1e14_per_cm2": {"Mg": 1.81, "V": 1.81}, "method": "Learned potentials made this structure. NEP89 quenched the two films, and PET-MAD relaxed them, and then, with every mass set to 25 u, melted the middle of the stack at 5000 K, held it at 3200 K for 4.5 ps, cooled it to 1400 K in 9 ps and then to 100 K, and relaxed it. r²SCAN at 500 eV (PAW, Γ point, dipole correction) then relaxed it for up to 12 steps, towards 0.12 eV/Å. Atoms tagged 0 stayed where the potentials put them, and those tagged 2 moved as one body. The undoped stacks' and crystalline oxides' values were calculated beforehand in the DFT code, with the same PAW files. A threshold shift is the vacuum step of a blank, which is the same stack with a layer of HfO₂, less this stack's. The blank's layer has as many cations as this one. What HSE06 adds to the blank is taken from a blank with eight. No cell was tested for whether bonds still join the silica to the hafnia.", "check_against_measurements": "At this dose the method failed its check. With La, Al and Y, mean shifts from the blank were 0.165 V off, where predicting no shift gives 0.166, though the three came out in the measured order. From the stack with no layer, which wasn't the check's zero, they were 0.05 V off. The measured values were interpolated or scaled from other doses, and the other elements and quantities are unchecked at this one. Measured with Mg alone, in other stacks: −0.2 V (Ritzenthaler et al., ICICDT 2015) and −0.5 V (Sato et al., VLSI Symposium 2008), both at unknown doses. No measured shift was compared for V.", "limits": "There is no silicon channel, gate metal or fixed charge, and the layer was put at the interface by hand. The potentials have no explicit long-range electrostatics. PET-MAD's energies favour large dipoles more than r²SCAN's do, so it probably exaggerates differences between layers. The slab's free faces can set its gap. The melt's height is fixed by an assumed volume for each oxide, which the added thickness mostly repeats.", "note": "This is one small glass. Its step scatters from glass to glass by 0.6 to 1.2 V, depending on the layer, so only the mean of many is a prediction. A state's shares are as the DFT code divides it among the atoms, and another division would give other shares.", "zero_of_the_shifts": "The blank only adds HfO₂ to HfO₂, which should shift nothing, yet its vacuum step lies 0.21 ± 0.05 V from that of the stack with no layer, for an unknown cause. So the zero of these shifts is unsure by about that much, and those from the blank were mostly more negative than the measured ones. This layer's mean shift is negative from the blank and positive from the stack with no layer, so the calculation doesn't show which way it moves a threshold.", "threshold_shift_of_all_cells_V": {"mean": -0.188, "standard_error": 0.069, "cells": 125, "mean_from_the_stack_with_no_layer": 0.022}, "r2SCAN": {"vacuum_step_hafnia_less_silica_eV": 0.106, "slab_gap_eV": 0.463, "highest_filled_state_shares": {"Si": 0.0, "O": 0.96, "Hf": 0.04, "Mg": 0.0, "V": 0.0}, "lowest_empty_state_shares": {"Si": 0.01, "O": 0.25, "Hf": 0.01, "Mg": 0.01, "V": 0.72}, "threshold_shift_V": -2.079, "largest_force_left_eV_per_angstrom": 0.11, "dopants": {"Mg": {"effective_coordination_number": 4.72, "oxygen_bond_angstrom": 2.021, "share_of_its_oxygens_on_Si": 0.5, "share_of_its_oxygens_on_Hf": 0.5}, "V": {"effective_coordination_number": 4.03, "oxygen_bond_angstrom": 1.728, "share_of_its_oxygens_on_Si": 0.67, "share_of_its_oxygens_on_Hf": 0.33}}, "Si_O_Si_bridges": 40, "oxygens_on_one_Si": 16, "O_O_bonds": 0}, "structure_from_the_learned_potentials": {"cell_angstrom": [10.5, 10.5, 28.0], "elements": "Si O O O O O Si Si Si O O Si O O O O Si O Si O O Si Si O O O Si O O Si O O Si Si O Si O Si O O Si Si Si O O O O O Si O O O O O O O O O Si O O O Si O Si O Si O O O Si O Hf Hf Hf O O O O O O O O O O O O Hf Hf Hf O O Hf Hf Hf O Hf Hf O Hf Hf O O O O O Hf O O O Hf Hf O Hf O O O Hf O Hf O O O O O O O O Hf O O O O O O Hf Hf Hf O Hf O O O O O O Mg O V O Mg O O O V", "tags": "11100010111010010101100000010100011110001100100101010010101101101001010122221122211221111112112221212121112211112111221221111222221221212221112211111111111", "positions_angstrom": [[9.742, 5.715, 13.317], [8.904, 5.218, 10.118], [2.847, 9.215, 12.031], [1.648, 9.165, 5.862], [3.771, 7.743, 5.484], [7.476, 1.032, 6.125], [3.095, 4.923, 13.86], [8.667, 5.42, 8.538], [7.684, 5.308, 11.189], [0.676, 2.797, 11.644], [6.62, 4.133, 10.784], [5.131, 8.196, 6.271], [9.09, 1.21, 12.65], [7.151, 5.95, 8.418], [3.136, 3.356, 7.427], [8.314, 5.172, 12.675], [9.757, 3.975, 6.515], [5.897, 6.101, 15.519], [4.71, 3.02, 7.399], [4.87, 2.381, 11.754], [1.72, 4.258, 9.766], [0.182, 9.459, 6.478], [2.316, 7.725, 6.18], [6.136, 0.165, 8.147], [9.752, 8.157, 6.14], [8.655, 4.036, 7.704], [6.038, 0.501, 6.587], [1.091, 0.637, 13.008], [9.465, 2.635, 5.71], [1.357, 4.266, 11.399], [4.958, 1.707, 6.461], [1.26, 6.576, 5.761], [10.224, 6.617, 6.325], [4.135, 8.888, 11.126], [1.956, 4.844, 15.015], [5.775, 2.756, 10.483], [7.149, 6.853, 11.188], [5.891, 5.716, 7.429], [1.317, 1.88, 8.728], [0.708, 3.971, 7.232], [6.062, 0.019, 9.696], [10.5, 8.238, 14.753], [0.189, 0.71, 8.887], [9.818, 6.382, 7.897], [7.107, 9.338, 10.156], [0.458, 9.828, 8.054], [9.933, 0.17, 5.762], [6.769, 1.362, 10.372], [9.016, 1.282, 6.478], [9.849, 9.684, 18.135], [6.062, 6.858, 6.255], [10.314, 0.359, 10.37], [9.345, 1.273, 8.099], [4.539, 5.926, 8.32], [3.692, 7.671, 10.162], [2.402, 7.455, 7.79], [8.049, 9.252, 12.415], [9.585, 5.311, 5.587], [0.092, 1.917, 12.85], [2.679, 4.587, 12.295], [4.741, 8.423, 7.842], [4.583, 10.193, 10.25], [4.671, 7.08, 15.183], [5.104, 2.772, 8.943], [6.973, 8.409, 11.552], [5.697, 9.625, 5.764], [1.774, 3.389, 8.298], [0.307, 5.282, 12.157], [5.662, 4.224, 6.829], [0.116, 7.444, 16.111], [3.788, 7.325, 8.597], [5.07, 8.631, 15.065], [4.41, 4.376, 22.076], [7.91, 9.629, 22.095], [6.159, 1.712, 20.98], [7.91, 0.597, 20.702], [3.601, 0.465, 14.0], [2.318, 9.338, 18.224], [6.161, 8.335, 22.464], [4.411, 3.124, 20.492], [7.913, 8.378, 20.509], [7.017, 3.715, 16.516], [9.439, 9.522, 14.814], [6.157, 5.524, 22.509], [6.156, 0.278, 22.516], [4.721, 4.545, 17.883], [6.878, 2.926, 13.732], [9.727, 6.036, 17.261], [3.947, 8.294, 18.412], [6.474, 5.672, 17.377], [7.55, 9.969, 16.945], [4.41, 0.596, 20.694], [8.265, 3.444, 15.034], [0.924, 3.172, 16.111], [4.409, 9.631, 22.091], [0.909, 0.598, 20.695], [0.909, 4.378, 22.082], [8.101, 2.955, 18.355], [4.412, 8.376, 20.508], [4.388, 2.436, 17.924], [7.908, 4.376, 22.08], [8.208, 4.956, 18.294], [2.659, 0.281, 22.512], [3.749, 7.047, 16.577], [6.271, 2.066, 18.732], [0.881, 4.876, 17.419], [2.661, 6.966, 20.989], [9.656, 3.084, 22.455], [4.154, 3.764, 14.229], [9.494, 5.13, 14.834], [2.866, 5.332, 17.336], [1.076, 0.296, 18.468], [9.662, 8.337, 22.465], [8.205, 8.542, 18.353], [9.598, 1.726, 18.88], [9.646, 7.142, 18.868], [7.91, 5.852, 20.696], [9.659, 1.715, 20.984], [1.496, 8.925, 14.488], [9.661, 6.968, 20.99], [2.661, 5.525, 22.51], [2.772, 1.536, 18.846], [7.971, 7.131, 16.91], [10.018, 7.308, 13.504], [5.03, 1.603, 16.054], [2.661, 3.085, 22.447], [0.905, 3.124, 20.498], [9.661, 0.28, 22.516], [2.66, 1.714, 20.978], [7.909, 3.125, 20.495], [2.792, 6.609, 18.866], [9.659, 5.525, 22.51], [0.911, 5.849, 20.696], [0.03, 2.754, 14.221], [0.91, 8.375, 20.508], [5.77, 10.209, 16.116], [0.91, 9.631, 22.091], [6.16, 6.967, 20.988], [6.158, 3.083, 22.449], [5.119, 2.172, 13.8], [8.521, 1.334, 15.145], [6.037, 7.214, 18.722], [4.411, 5.85, 20.691], [2.66, 8.337, 22.462], [0.795, 1.179, 16.664], [5.428, 8.543, 12.04], [9.406, 0.291, 16.58], [6.567, 0.212, 14.043], [8.256, 0.132, 13.929], [2.794, 3.269, 16.912], [8.576, 0.21, 10.991], [3.786, 6.421, 13.965], [9.487, 3.22, 16.721], [4.943, 9.882, 17.807], [2.329, 10.065, 13.457]]}, "structure_after_r2SCAN": {"cell_angstrom": [10.5, 10.5, 28.0], "elements": "Si O O O O O Si Si Si O O Si O O O O Si O Si O O Si Si O O O Si O O Si O O Si Si O Si O Si O O Si Si Si O O O O O Si O O O O O O O O O Si O O O Si O Si O Si O O O Si O Hf Hf Hf O O O O O O O O O O O O Hf Hf Hf O O Hf Hf Hf O Hf Hf O Hf Hf O O O O O Hf O O O Hf Hf O Hf O O O Hf O Hf O O O O O O O O Hf O O O O O O Hf Hf Hf O Hf O O O O O O Mg O V O Mg O O O V", "tags": "11100010111010010101100000010100011110001100100101010010101101101001010122221122211221111112112221212121112211112111221221111222221221212221112211111111111", "positions_angstrom": [[9.834, 5.737, 13.186], [8.908, 5.175, 10.103], [2.838, 9.151, 12.001], [1.648, 9.165, 5.862], [3.771, 7.743, 5.484], [7.476, 1.032, 6.125], [3.165, 4.883, 13.654], [8.667, 5.42, 8.538], [7.69, 5.216, 11.18], [0.519, 2.819, 11.442], [6.622, 4.066, 10.766], [5.131, 8.196, 6.271], [9.108, 1.106, 12.551], [7.151, 5.95, 8.418], [3.136, 3.356, 7.427], [8.406, 5.018, 12.636], [9.757, 3.975, 6.515], [6.06, 6.113, 14.899], [4.71, 3.02, 7.399], [4.786, 2.313, 11.681], [1.731, 4.294, 9.69], [0.182, 9.459, 6.478], [2.316, 7.725, 6.18], [6.136, 0.165, 8.147], [9.752, 8.157, 6.14], [8.655, 4.036, 7.704], [6.038, 0.501, 6.587], [1.19, 0.684, 12.826], [9.465, 2.635, 5.71], [1.335, 4.228, 11.29], [4.958, 1.707, 6.461], [1.26, 6.576, 5.761], [10.224, 6.617, 6.325], [4.137, 8.825, 11.117], [2.062, 4.841, 14.838], [5.758, 2.693, 10.476], [7.178, 6.761, 11.223], [5.891, 5.716, 7.429], [1.317, 1.88, 8.728], [0.708, 3.971, 7.232], [6.044, -0.044, 9.689], [10.506, 8.202, 14.648], [0.189, 0.71, 8.887], [9.818, 6.382, 7.897], [7.076, 9.243, 10.1], [0.458, 9.828, 8.054], [9.933, 0.17, 5.762], [6.745, 1.291, 10.374], [9.016, 1.282, 6.478], [9.823, 9.47, 17.867], [6.062, 6.858, 6.255], [10.318, 0.339, 10.363], [9.345, 1.273, 8.099], [4.539, 5.926, 8.32], [3.683, 7.611, 10.161], [2.402, 7.455, 7.79], [8.075, 9.175, 12.337], [9.585, 5.311, 5.587], [0.083, 1.856, 12.647], [2.676, 4.372, 12.177], [4.741, 8.423, 7.842], [4.564, 10.125, 10.226], [4.749, 7.023, 14.758], [5.104, 2.772, 8.943], [6.982, 8.328, 11.524], [5.697, 9.625, 5.764], [1.774, 3.389, 8.298], [0.383, 5.337, 12.017], [5.662, 4.224, 6.829], [0.147, 7.307, 15.93], [3.788, 7.325, 8.597], [4.972, 8.607, 14.782], [4.344, 4.142, 21.66], [7.845, 9.395, 21.678], [6.094, 1.478, 20.564], [7.844, 0.363, 20.286], [3.621, 0.453, 13.906], [2.355, 9.038, 17.618], [6.096, 8.1, 22.048], [4.346, 2.889, 20.076], [7.848, 8.144, 20.093], [6.949, 3.683, 16.006], [9.417, 9.456, 14.681], [6.092, 5.29, 22.093], [6.091, 0.044, 22.1], [4.716, 4.377, 17.494], [6.952, 2.747, 13.368], [9.67, 5.759, 16.89], [4.017, 8.041, 18.016], [6.382, 5.581, 16.842], [7.5, 9.833, 16.654], [4.344, 0.362, 20.278], [8.298, 3.446, 14.632], [0.86, 2.977, 15.937], [4.344, 9.397, 21.675], [0.844, 0.363, 20.279], [0.844, 4.144, 21.666], [7.931, 2.879, 17.989], [4.347, 8.142, 20.092], [4.306, 2.313, 17.708], [7.843, 4.142, 21.664], [7.995, 4.871, 17.91], [2.594, 0.046, 22.096], [4.001, 6.762, 16.232], [6.206, 1.859, 18.34], [0.883, 4.692, 17.167], [2.596, 6.732, 20.573], [9.591, 2.85, 22.039], [4.323, 3.849, 14.096], [9.631, 5.125, 14.679], [2.851, 5.151, 16.927], [1.138, -0.11, 18.1], [9.597, 8.103, 22.049], [8.173, 8.303, 17.972], [9.336, 1.553, 18.392], [9.575, 6.898, 18.487], [7.845, 5.618, 20.28], [9.594, 1.481, 20.568], [1.474, 8.967, 14.41], [9.596, 6.734, 20.574], [2.596, 5.291, 22.093], [2.706, 1.261, 18.47], [7.973, 6.973, 16.471], [10.051, 7.333, 13.333], [5.05, 1.54, 15.812], [2.596, 2.851, 22.031], [0.84, 2.89, 20.082], [9.596, 0.046, 22.1], [2.594, 1.48, 20.562], [7.844, 2.891, 20.078], [2.768, 6.446, 18.445], [9.594, 5.291, 22.094], [0.846, 5.615, 20.28], [0.019, 2.725, 14.004], [0.845, 8.141, 20.092], [5.709, 10.121, 15.899], [0.844, 9.397, 21.674], [6.095, 6.733, 20.572], [6.093, 2.848, 22.033], [5.157, 2.168, 13.722], [8.519, 1.329, 15.028], [6.025, 7.07, 18.293], [4.346, 5.616, 20.275], [2.594, 8.103, 22.046], [0.704, 1.028, 16.435], [5.437, 8.461, 11.999], [9.245, 0.38, 16.666], [6.598, 0.119, 13.893], [8.284, 0.089, 13.878], [2.752, 3.071, 16.616], [8.563, 0.088, 10.931], [3.771, 6.416, 13.584], [9.411, 3.304, 16.43], [4.907, 9.748, 17.573], [2.341, 10.064, 13.38]]}, "run_times": ["melt and quench of 2 cells with the learned potential PET-MAD, 64 runs (155 atoms): 1,816 to 5,618 s each on 4 vCPUs (AMD EPYC, Intel Xeon).", "r²SCAN relaxation, 128 runs (155 atoms): 90 to 798 s each on 16 vCPUs (AMD EPYC, Intel Xeon).", "HSE06 single point, 4 runs (155 atoms): 434 to 780 s each on 16 vCPUs (AMD EPYC)."]}